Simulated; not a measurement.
{"formula": "TaPd8Zn2", "space_group": "C2/m", "property": "optical response and colour of a metal", "method": {"name": "r²SCAN", "program": "dft", "known_error": "In our tests on 21 metals, its reflectance near 633 nm missed the measured one by 4 percentage points in the median, but by 19 to 28 in copper, TiN and AuAl₂, and in an earlier test by 38 in VN."}, "notes": ["The spectrum is that of independent particles, without local fields or spin–orbit coupling. The free electrons' damping isn't calculated, but taken as 0.1 eV. The transitions between bands are smeared by 0.1 eV, and their lifetimes, which would smooth peaks and dips, are left out.", "A reflectance is a flat surface's at normal incidence, and the colour is that of its mirror reflection in daylight. They and ε are means over polarisations. The film is free-standing and has that mean ε, and the sunlight is AM1.5G. The sphere is far smaller than the wavelength, and a value for a range is a mean over photon energy.", "The lowest plasmon is taken as the first energy at which ε₁ rises through zero with an ε₂ under 2, or under 5 if that zero is sharp."], "structure": {"cell": {"a": 13.853, "b": 3.984, "c": 6.189, "beta": 107.77}, "sites": [["Ta", "2a", 0, 0, 0], ["Pd", "4i", 0.0989, 0, 0.4559], ["Pd", "4i", 0.1804, 0, 0.9238], ["Pd", "4i", 0.3596, 0, 0.8088], ["Pd", "4i", 0.4571, 0, 0.27], ["Zn", "4i", 0.2792, 0, 0.355]], "relaxed_in": "r²SCAN", "starting_structure": "a calculated one from the Alexandria database"}, "values": {"unscreened_plasma_energy_of_free_electrons_eV": 3.38, "least_unscreened_plasma_energy_over_polarisations_eV": 2.94, "polarisation_of_plasmon_and_onset": "in the direction in which the crystal conducts best", "lowest_plasmon_eV": null, "interband_onset_eV": null, "reflectance_percent": {"450 nm": 62, "550 nm": 60, "633 nm": 60, "650 nm": 60}, "permittivity_at_633_nm": {"ε1": -0.41, "ε2": 29}, "interband_ε2": {"0.5 eV": 82, "0.75 eV": 48, "1 eV": 43, "1.25 eV": 37, "1.5 eV": 31, "2 eV": 29, "3 eV": 16, "5 eV": 5.7}, "plasmonic_quality_−ε1/ε2_at_633_nm": 0.01, "colour_CIELAB": {"L*": 82, "a*": -1, "b*": -1, "C*": 2}, "sunlight_absorbed_by_an_opaque_piece_percent": 37, "daylight_through_a_10_nm_film_percent": 15, "width_of_hyperbolic_range_eV": 0.0, "absorption_of_a_small_sphere_in_water_um2_per_um3": {"400 to 700 nm": 11, "700 to 1350 nm": 4.1}, "mean_interband_ε2_from_800_to_2500_nm": 45}, "ground_state": {"method": "r²SCAN", "program": "dft", "energy_above_hull_meV_per_atom": 65, "magnetic_order": "none"}, "notes_on_the_results": {"notes": ["The free electrons' plasma energy is 3.38 eV (3.7 at 50° from c, 3.4 at 32° from a and 2.9 along b). The plasmon is given for light polarised in the direction in which the crystal conducts best. That polarisation's ε₁ first rises through zero at 0.85 eV, but with an ε₂ of 38 that is too damped to count as a plasmon. That polarisation has no plasmon up to 24 eV.", "For light polarised in the direction in which the crystal conducts best, the ε₂ of the transitions between bands is already over 1 at 0.3 eV, the lowest energy that is looked at, so no onset is given.", "At 633 nm, by axis, ε is −3.6 + 28i along b, 0.62 + 33i at 44° from a and 1.8 + 26i at 26° from c. Depending on the polarisation, the reflectance runs from 57 to 61%, a contrast of 4 points.", "The absorption of a small sphere of it in water has no strong, clear peak between 0.5 and 5 eV, but rises to 91 μm² per μm³ by 5 eV. The sphere's plasmon needs ε₁ near −3.5 and a small ε₂.", "From 0.72 eV to 1.60 eV, ε₁ is negative for one polarisation and positive for another, and that is the widest of several such stretches. But to count as hyperbolic it has to be larger in size than ε₂ in both, and no such range is 0.05 eV wide. Within that stretch it comes nearest at 1.00 eV, where ε is −11 + 45i at 29° from c and 8.8 + 42i at 46° from a."]}, "run_times": {"this_property": ["r²SCAN single point with independent-particle optics (11 atoms, 432 k-points, 187 bands, k·p interpolation between the k-points): 80 s on 16 vCPUs (AMD EPYC)."]}}